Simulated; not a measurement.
{"formula": "La2ZrCu", "space_group": "Cmmm", "property": "relaxed structure and formation energy", "method": {"name": "r²SCAN", "program": "dft", "known_error": "On alloys and other crystals with few anions or none in our tests, it missed measured formation enthalpies by 0.05 eV per atom and volumes by 1.5% on average. Its competing phases and elements may have used any of our builds. Put on one zero, their energies agreed within 0.13 meV per atom in nine of ten, but about one magnetic run in fifty ended in another state."}, "notes": ["A learned potential took the relaxation's first steps, and DFT finished it. No distortion of lower symmetry was looked for, except any that an order of spins or orbitals brings, so the crystal may be unstable against one.", "The hull is built from a list of measured and predicted phases of these elements, in the same method. Most of those were relaxed by a learned potential and then loosely by DFT, which in a few left the potential's cell as it was.", "In our tests the cohesive energies of 22 transition metals missed by 0.4 eV per atom on average, and a compound carries its elements' errors in proportion.", "The states at the Fermi level are averaged over about 0.1 eV.", "A label such as La1 counts that element's sites, in the structure's order.", "The formation energy is relative to double hcp La, ω-Zr (lower in r²SCAN than its usual form) and fcc Cu.", "Our list of phases has no other structure of this formula, so none was compared."], "caution": "Some of these results are doubtful; see the notes after them.", "values": {"formation_energy_eV_per_atom": -0.007, "energy_above_hull_meV_per_atom": 84, "cohesive_energy_eV_per_atom": 4.37, "band_gap_eV": 0.0, "states_at_fermi_level_per_eV_per_atom": 0.93, "unenhanced_sommerfeld_coefficient_mJ_per_K2_per_mol_of_atoms": 2.19, "density_g_per_cm3": 6.52, "volume_Å3_per_atom": 27.52, "magnetic_order": "antiferromagnetic", "kind_of_order_is_decided_in_this_method": true, "net_moment_μB_per_formula_unit": 0.0, "dimensions_of_bonding": 3, "is_polar": false, "nearest_neighbours_Å": {"Cu–Cu": 2.58, "Zr–Cu": 2.75, "La–Cu": 2.95}, "neighbours": {"La1": "2 Cu at 2.95 Å (74° apart) and 10 La at 3.57 to 3.97 Å", "La2": "2 Cu at 3.46 Å, 4 Zr at 3.51 Å and 8 La (2 at 3.57, 4 at 3.82 and 2 at 3.83 Å)", "Zr": "4 Cu at 2.75 Å, 4 Zr (1 at 3.12, 1 at 3.30 and 2 at 3.57 Å) and 4 La at 3.51 Å", "Cu": "1 Cu at 2.58 Å, 4 Zr at 2.75 Å and 4 La (2 at 2.95 and 2 at 3.46 Å)"}, "energy_above_that_mixture_meV_per_atom": 84}, "structure": {"cell": {"a": 6.423, "b": 19.223, "c": 3.567}, "sites": [["La", "4i", 0, 0.1894, 0], ["La", "4j", 0, 0.3657, 0.5], ["Zr", "4g", 0.2568, 0, 0], ["Cu", "4j", 0, 0.067, 0.5]], "relaxed_in": "r²SCAN", "before_relaxation": {"source": "a calculated one from the Alexandria database", "space_group": "Cmmm", "cell": {"a": 6.401, "b": 19.285, "c": 3.549}, "sites": [["La", "4i", 0, 0.1918, 0], ["La", "4j", 0, 0.3657, 0.5], ["Zr", "4g", 0.2593, 0, 0], ["Cu", "4j", 0, 0.0686, 0.5]]}}, "notes_on_the_results": {"notes": ["DFT often gives a metal weak moments that the real one lacks, so this one's may not be real.", "In its magnetic order, a distortion strains the crystal by up to 0.5% and shifts atoms by up to 0.01 Å, which is averaged out in the structure that is given."]}, "run_times": {"relaxation_and_ground_state": ["The learned potential PET-MAD, first guess at the structure, which DFT may not use (8 atoms): 11 s on 4 vCPUs (Intel Xeon).", "r²SCAN single point, 7 runs (8 atoms): from 23 s (40 k-points, spin-polarised) to 4.6 min (144 k-points, spin-polarised, light settings) on 4 vCPUs, summing to 8.3 min.", "r²SCAN single point, 7 runs (spin-polarised): from 20 s (8 atoms, 480 k-points) to 1.8 min (16 atoms, 240 k-points) on 16 vCPUs, summing to 6.7 min.", "r²SCAN relaxation, 2 runs (spin-polarised, 6 steps): 30 s (8 atoms, 200 k-points) and 93 s (16 atoms, 98 k-points) on 16 vCPUs (AMD EPYC).", "r²SCAN single point with band energies (16 atoms, 240 k-points, bands at 168 k-points, spin-polarised): 2.7 min on 16 vCPUs (AMD EPYC).", "Together these used 3.6 vCPU-hours."]}}